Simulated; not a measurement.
{"material": "amorphous H₅₀N₁₈Si₁₇C₁₅ at 1.943 g/cm³", "nominal_atomic_percent": {"C": 15.0, "H": 50.0, "N": 18.0, "Si": 17.0}, "how_its_cells_were_made": "Learned potentials (NEPs) cooled 6 melts of about 153 atoms (starting temperature 3700 to 4000 K) at 8.2 to 8.8 K/ps, at the stated density. Of several coolings of each, the amorphous one of lowest energy was annealed by the learned potential PET-MAD. The amorphous ones were 5 from NEP89 and 1 from the NEP fitted to PBEsol. VASP, in r²SCAN+rVV10 without spin, then relaxed each glass's atoms at 0 K. Springs hindered gas molecules from forming while it was hot. The density is an input. So fast a quench leaves far more dangling bonds than a real film has, and the composition may really crystallise or unmix.", "remarks": ["Some of these results are doubtful; see the notes after them."], "cell": "Number 1 of 5. One cell's values scatter about the glass's.", "atoms_in_the_cell": {"C": 23, "H": 78, "N": 28, "Si": 26}, "structure": {"method": "A learned potential's quench, last relaxed in r²SCAN+rVV10 by our DFT code.", "cubic_cell_side_angstrom": 10.808, "positions_angstrom": {"C": [[3.7, 0.01, 0.28], [8.77, 3.5, 3.32], [9.28, 5.93, 1.34], [0.4, 1.41, 3.71], [6.73, 8.5, 7.66], [2.84, 3.15, 2.16], [2.41, 1.47, 5.22], [2.36, 9.39, 6.86], [7.13, 3.8, 0.4], [1.0, 2.05, 4.98], [7.76, 2.36, 3.45], [9.68, 2.11, 9.9], [6.0, 2.78, 0.53], [6.42, 10.8, 2.17], [10.37, 10.27, 10.22], [3.35, 0.13, 1.75], [10.79, 10.32, 0.87], [3.4, 6.01, 7.52], [6.27, 0.84, 5.66], [7.69, 7.16, 4.04], [4.76, 5.58, 1.79], [3.31, 10.16, 7.77], [4.86, 8.51, 4.67]], "H": [[8.65, 5.66, 2.18], [2.43, 6.51, 7.52], [4.17, 6.68, 7.1], [6.2, 0.7, 6.74], [7.14, 4.42, 1.3], [4.65, 7.5, 4.3], [6.19, 7.56, 7.58], [1.11, 3.12, 4.83], [3.83, 9.51, 8.48], [3.73, 3.04, 2.78], [4.16, 9.22, 4.23], [9.92, 2.06, 0.16], [3.44, 9.99, 2.26], [9.45, 7.2, 5.73], [8.04, 8.18, 3.91], [3.88, 5.99, 2.29], [7.29, 8.67, 6.73], [6.97, 6.92, 3.26], [2.63, 9.63, 5.83], [4.2, 7.71, 9.59], [2.48, 0.47, 4.79], [8.68, 1.7, 9.81], [5.68, 0.62, 1.72], [6.24, 1.83, 0.05], [2.0, 8.83, 8.94], [5.88, 8.77, 4.4], [0.59, 3.85, 0.5], [3.17, 2.08, 4.72], [4.76, 8.54, 5.75], [5.5, 5.36, 2.55], [8.27, 4.45, 3.48], [5.78, 2.57, 1.57], [6.05, 9.33, 7.83], [2.79, 0.11, 8.34], [6.31, 5.85, 6.13], [2.5, 4.18, 2.16], [9.25, 3.52, 2.34], [0.16, 4.45, 3.16], [7.23, 7.07, 5.02], [6.77, 2.7, 3.13], [8.09, 3.3, 0.41], [8.55, 1.18, 1.12], [6.04, 10.39, 3.1], [2.53, 8.32, 6.95], [2.05, 2.52, 2.54], [9.54, 3.45, 4.09], [9.43, 5.02, 0.75], [9.29, 10.48, 10.17], [9.27, 9.88, 7.89], [5.31, 1.18, 5.28], [9.73, 3.15, 9.62], [4.86, 8.6, 2.07], [3.97, 0.97, 10.66], [3.94, 0.86, 2.29], [2.65, 8.43, 1.17], [4.46, 4.66, 1.31], [2.84, 10.45, 10.52], [7.44, 8.42, 8.48], [5.07, 3.12, 0.08], [10.76, 2.13, 3.03], [3.11, 2.87, 1.14], [4.52, 10.14, 0.1], [7.18, 2.21, 9.18], [5.84, 4.43, 4.22], [1.17, 0.88, 3.15], [4.24, 1.31, 8.49], [3.38, 4.4, 4.14], [2.67, 7.61, 4.98], [8.55, 6.5, 4.02], [6.66, 9.94, 10.4], [1.0, 9.93, 0.98], [1.69, 1.8, 10.71], [6.5, 10.66, 5.23], [2.31, 0.43, 1.86], [2.68, 1.42, 6.27], [1.91, 9.6, 3.33], [0.02, 0.53, 1.25], [4.1, 10.64, 7.18]], "N": [[10.0, 3.23, 7.24], [0.33, 0.62, 7.49], [4.88, 3.7, 6.55], [7.61, 3.59, 5.97], [7.05, 2.63, 8.27], [0.58, 5.46, 6.16], [0.25, 5.09, 8.98], [9.49, 7.35, 9.78], [8.98, 10.39, 3.15], [6.86, 6.6, 10.58], [8.25, 5.04, 8.6], [9.17, 1.14, 5.59], [4.22, 2.27, 8.8], [5.51, 8.33, 1.35], [1.83, 7.35, 4.48], [2.08, 3.49, 7.42], [8.3, 8.66, 1.14], [2.87, 4.78, 4.91], [3.93, 6.97, 10.24], [1.43, 8.24, 9.54], [10.69, 8.07, 2.68], [5.41, 4.75, 9.08], [1.27, 6.3, 0.66], [2.76, 4.39, 9.92], [9.96, 9.13, 7.77], [0.56, 5.37, 3.27], [1.61, 1.77, 9.7], [0.08, 9.72, 5.08]], "Si": [[0.47, 9.69, 6.78], [10.58, 7.04, 6.69], [0.93, 8.69, 3.94], [1.16, 4.89, 10.42], [3.87, 5.48, 9.2], [9.66, 9.31, 1.99], [2.63, 2.9, 8.95], [0.54, 4.33, 7.42], [9.67, 6.11, 8.59], [6.17, 4.46, 5.66], [3.29, 4.43, 6.52], [1.42, 5.69, 4.7], [0.11, 6.46, 2.02], [8.33, 3.64, 7.55], [2.23, 7.56, 0.07], [0.15, 0.96, 9.17], [5.43, 3.27, 8.14], [6.96, 5.03, 9.79], [10.52, 8.67, 9.35], [8.44, 7.18, 0.3], [10.55, 1.81, 6.41], [5.37, 6.84, 0.62], [9.98, 0.19, 4.38], [8.0, 0.84, 2.45], [6.76, 9.45, 1.0], [7.69, 1.97, 5.25]]}}, "density": {"method": "It's an input.", "g_per_cm3": 1.94}, "pressure": {"method": "The static pressure at that density, in r²SCAN+rVV10 by our DFT code.", "known_error": "It was within 1.5 GPa of VASP's in 19 films. It depends on the quench, and isn't a prediction of a deposited film's stress.", "gpa": 3.6}, "thermal_conductivity": {"method": "Calculated by the harmonic theory of Allen and Feldman, in r²SCAN+rVV10 without spin, by our plane-wave PAW DFT code. That relaxed the cell's atoms again at its volume, to 0.003 eV/Å, and found its force constants by perturbation theory, at 500 eV and the k-point (¼, ¼, ¼). They were interpolated to 4×4×4 wavevectors, with the long-ranged forces of the Born charges. A mode's diffusivity sums its couplings to the others by the heat flux, and we gave that sum's delta function a Gaussian's standard deviation of 1.8 meV, which is four spacings of the lower half of the modes. The modes have Bose–Einstein statistics, and the structure is frozen at every temperature. Anharmonicity, the long free paths of sound waves, any electrons' heat and a film's interfaces are left out.", "known_error": "It failed its check, and can read far too low. For 17 films of silicon nitride, silicon and carbon at room temperature, it gave a median 0.7 of the measured value, and 0.4 to 1.0 for eight in ten. It told them apart no better than one constant does. Hydrogenated silicon came out at a third of the measured value, and a bulk diamond-like carbon at under a tenth. Three carbon films read 0.8 to 1.5 at room temperature, and 0.4 to 0.9 at 100 K.", "at_300_k_w_per_m_k": 0.76, "along_x_y_and_z_at_300_k_w_per_m_k": [0.794, 0.754, 0.73], "by_temperature_w_per_m_k": {"100 K": 0.352, "150 K": 0.509, "200 K": 0.619, "250 K": 0.699, "300 K": 0.76, "400 K": 0.842, "500 K": 0.893, "600 K": 0.927}}, "dielectric_response": {"method": "Perturbation theory in r²SCAN+rVV10 by our DFT code, on a shifted 2×2×2 mesh, with the ions' part from the harmonic modes at Γ. One soft mode can dominate that part in a cell.", "known_error": "These weren't checked against measurements, and defect levels in a quenched cell's gap can inflate them. In 16 cells the electronic constant was a median 7% above that of a method in VASP, and the static one 11%.", "electronic_dielectric_constant": 3.38, "static_dielectric_constant": 5.83, "mean_born_charges_e": {"C": -0.52, "H": 0.02, "N": -2.2, "Si": 2.77}}, "notes_on_the_results": {"remarks": ["At this density 1 of the 6 melts ended with a large hole, or with no network that runs through the cell in all three directions, and is left out.", "The cells together hold free molecules, which a real film might lose: 6 C2H6, 17 CH4."]}, "run_times": ["r²SCAN+rVV10 relaxation, perturbation theory with a field and Allen–Feldman sums in our DFT code (155 atoms): 1,828 s on 16 vCPUs (AMD EPYC)."]}